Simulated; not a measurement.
{"formula": "Re2P", "space_group": "Pnma", "property": "the elastic constants, and the bulk, shear and Young's moduli", "method": {"name": "small strains, starting from the crystal as relaxed in vdW-DF-cx", "program": "VASP 6.6.1", "run_in": "vdW-DF-cx", "as_run": ["VASP strained the relaxed crystal, in vdW-DF-cx."], "in_general": "The cell is strained slightly along each independent direction, its atoms are relaxed, and the elastic constants are read from the stresses, in the ground state's own method and magnetic order. The moduli are Hill's means for a dense polycrystal at 0 K. They say how a perfect crystal gives at first, and nothing of when it yields or breaks. Our DFT code, VASP or ABINIT gives the forces and stresses, and our own scripts fit the constants to them. Outside our DFT code they also relax the atoms, and they correct VASP's stress for its cutoff."}, "notes": ["VASP strained the relaxed crystal, in vdW-DF-cx."], "values": {"bulk_modulus_in_GPa": 319, "shear_modulus_in_GPa": 195, "Young's_modulus_in_GPa": 486}, "structure": {"cell": {"a": 5.538, "b": 2.935, "c": 10.031}, "sites": [["Re", "4c", 0.1454, 0.25, 0.2138], ["Re", "4c", 0.1737, 0.25, 0.9354], ["P", "4c", 0.0969, 0.25, 0.6022]], "relaxed_in": "vdW-DF-cx", "starting_structure": "a measured one from the Crystallography Open Database"}, "notes_on_the_results": {"notes": ["Elastic constants in GPa (atoms relaxed under strains of about 2%, x along a and y in the plane of a and b): C₁₁ = 664, C₁₂ = 216, C₁₃ = 204, C₂₂ = 527, C₂₃ = 167, C₃₃ = 530, C₄₄ = 222, C₅₅ = 195, C₆₆ = 185.", "A polycrystal, by Hill's mean: bulk modulus 319 GPa, shear modulus 195 GPa, Young's modulus 486 GPa, Poisson's ratio 0.25."]}, "run_times": {"this_calculation": ["The learned potential PET-OMat, finite-difference Hessian to precondition DFT's relaxation, 6 runs (12 atoms): 10 to 11 s each on 4 vCPUs (AMD EPYC), summing to 62 s.", "VASP, vdW-DF-cx relaxation in a fixed cell for the elastic constants, 6 runs (12 atoms, 1,320 k-points): from 24 min (4 steps) to 37 min (3 steps) on 16 vCPUs, summing to 3.0 h.", "Together these used 48 vCPU-hours."]}}